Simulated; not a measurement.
{"formula": "IrB3", "space_group": "P6_3/mmc", "property": "Mössbauer parameters", "of": {"nucleus": "193Ir"}, "method": {"name": "r²SCAN", "program": "dft", "known_error": "These runs use's own PAW data, which differ from the ground state's."}, "notes": ["Spin–orbit coupling is left out, which can move the gradients at and beside Ir. In our tests it moved some heavy elements' by next to nothing, and Bi's in Bi₂Se₃ by over half."], "structure": {"cell": {"a": 2.93, "c": 9.179}, "sites": [["Ir", "2a", 0, 0, 0], ["B", "2b", 0, 0, 0.25], ["B", "4f", "1/3", "2/3", 0.1636]], "relaxed_in": "r²SCAN", "starting_structure": "a calculated one from the Open Quantum Materials Database"}, "values": {"sites": {"Ir": {"isomer_shift_mm_per_s": -1.28, "quadrupole_splitting_mm_per_s": 0.23}}}, "ground_state": {"method": "r²SCAN", "program": "dft", "energy_above_hull_meV_per_atom": 110, "magnetic_order": "none"}, "notes_on_the_results": {"notes": ["The parameters are for atoms at rest. Velocities are for the γ ray of 73 keV. The splitting has the sign of eQVzz, for the ground level's tabulated quadrupole moment Q of +751 mb (Stone, IAEA, INDC(NDS)-0833, 2021).", "At Ir, a coarser mesh of k-points changes the quadrupole splitting by 0.08 mm/s.", "So its gradient, in 10²¹ V/m², isn't given as a value: Vzz = +1.49 along c (towards a neighbouring B) and η = 0.", "By Löwdin's projections in the DFT code, Ir's d orbitals hold 7.78 electrons, and dxy + dx²−y² − (dxz + dyz)/2 − dz² is +0.34, with z along the axis of Vzz. These counts move charge from anions to cations, so they compare only between sites with like neighbours, and to about 0.03 electron. A positive imbalance makes Vzz more positive, but uneven p orbitals, which aren't counted, often outweigh it.", "The isomer shift is against Ir metal, from the density at the nucleus by a straight line that is fitted to the measured shifts of 7 sites. So few sites make the known error itself unsure, and five of them are complex ions, which we calculated in salts of our own choice."]}, "run_times": {"this_property": ["r²SCAN single point with electric field gradients (8 atoms, 7,056 k-points): 16 s on 4 vCPUs (Intel Xeon).", "r²SCAN single point with electric field gradients on a coarser k-mesh as a check (8 atoms, 3,388 k-points): 10 s on 4 vCPUs (Intel Xeon).", "r²SCAN single point (8 atoms, 1,734 k-points): 10 s on 4 vCPUs (AMD EPYC).", "Together these used 2.4 vCPU-minutes."]}}